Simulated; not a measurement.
{"fragment": "Al(C2H5)", "formula": "AlC2H5", "face": "θ-CuAl₂(101)", "about": "Part of a network of reactions for the thermal atomic layer deposition of CuAl2 on itself. The slab was cut from the crystal at rev-vdW-DF2's lattice (a = 6.044, c = 4.870 Å), and is 6.3 Å thick, with its lowest 42% of atoms held and Al and Cu outermost. In rev-vdW-DF2 its surface energy is 20% above that of the lowest face that was tried, (001), at chemical potentials midway between those of the film's equilibria with its two neighbouring solids. In rev-vdW-DF2's tests of this slab with Cl, CO and an adatom, a finer k-mesh than the energies' moved an energy of adsorption by up to 0.03 eV (2.5%), a wider cell (where the site was the same) by 0.01 eV (1.1%), and more held layers by 0.11 eV (10.4%), where the percentages are of those energies' mean size. By rev-vdW-DF2's static energies this ending would take up more Al even at the film's Al-poor limit, so a lone fragment here binds to a face that would probably be partly covered. The film is taken to be this form of the crystal, though it may grow in another, or be amorphous.", "method": "Plane-wave PAW DFT. rev-vdW-DF2 made the structures and vibrations, from starts that learned potentials proposed, and r²SCAN+rVV10, optB88-vdW and RPBE are single points on those structures. optB88-vdW is close kin to rev-vdW-DF2, so their agreement shows little, and RPBE has no dispersion, so it binds large fragments too weakly. A star marks what is adsorbed. Each fragment is alone in its cell on a clean face, where a film that grows is crowded and rough. Energies are electronic, with no zero-point energy unless they say so. The slab is Al48Cu24, with its lowest 30 atoms held, in a cell of 1.41 nm² by 25 Å, with a dipole correction. Its k-mesh is 2×2 shifted for structures and 3×3 shifted for energies, which are extrapolated from a Gaussian smearing of 0.2 eV. Each energy had a search for lower electronic states. rev-vdW-DF2's also tested for a magnet, and the other methods have spin only where it found one. Free molecules and solids were relaxed in rev-vdW-DF2 too, in cells and meshes of their own, and each method has one cutoff for them and the slab. Atoms count as bonded within 1.22 times the sum of their covalent radii plus 0.1 Å, and hollows of different stacking aren't told apart. Wavenumbers are with the slab held still, so by the reduced mass the stretch of a bond to one of its atoms is too low, by up to about half where that atom is much the lighter.", "search": "The learned potential PET-MAD relaxed 112 starts, which were made by docking it at random sites. It then tried 64 changes to the lowest. Another learned potential relaxed 144 more starts. DFT relaxed 5 of the proposed structures.", "known_errors": ["Against 9 binding energies of H, O and small molecules on Ru, Rh and Ir, derived from measurements, the mean absolute error was 0.33 eV (29% of the mean size) in rev-vdW-DF2, 0.49 (43%) in r²SCAN+rVV10, 0.33 (29%) in optB88-vdW and 0.29 (25%) in RPBE. In rev-vdW-DF2, all of them were too strong. RPBE's error is mostly that of NH₃ and two alkanes, which it binds too weakly or not at all. In rev-vdW-DF2, 7 differences between them of over 0.2 eV (0.61 on average) were 25% off, and 100% had the right sign. So rev-vdW-DF2 missed our pass mark (0.2 eV and 25%, with differences under 50% off and 85% right in sign). Trends between faces are barely tested. No measured case had a halogen, a precursor or a large ligand, or was on Mo or a compound.", "In all 26 whole reactions that were checked against tabulated enthalpies (of metal halides, carbonyls and RuO₄), all four methods put the way from the gaseous precursor to the film too far uphill, by a mean 1.6 to 1.9 eV a molecule (47% to 57% of the mean size). Their spread doesn't show this error, and how it's shared among the steps is unknown.", "A random 75 early fragments were searched again, about three times as hard and from another seed. In rev-vdW-DF2 that found a state over 0.1 eV lower (3% of a mean formation energy) in 6 of them, by at most 0.8 eV. The larger ones among them had had about 50 to 65 starts on PET-MAD, where later ones have 112."], "first_starts_that_became_something_else_on_PET-MAD": {"Al* + C2H5*": 6}, "formation_energy_eV": {"reaction": "Al(solid) + 2 CH4(g) → Al(C2H5)* + 1.5 H2(g)", "rev-vdW-DF2": 0.9, "r²SCAN+rVV10": 0.91, "optB88-vdW": 0.85, "RPBE": 1.33, "range": "0.48 eV, 48% of their mean size (0.06 eV without RPBE)", "signs": "agree"}, "in_rev-vdW-DF2": {"bonded": "Al to 5 Al and 1 Cu", "bonds_to_the_slab_Å": {"Al1–Cu(s)": [2.52], "Al1–Al(s)": [2.77, 2.86, 2.88, 2.92, 3.0]}, "own_bonds_Å": {"Al1–C2": 1.99, "C2–H3": 1.1, "C2–H4": 1.1, "C2–C5": 1.53, "C5–H6": 1.1, "C5–H7": 1.1, "C5–H8": 1.1}, "bader_charge_e": 0.45, "bader_charges_e": {"Al1": 1.11, "C2": -0.64, "H3": -0.01, "H4": -0.01, "C5": 0.03, "H6": -0.02, "H7": -0.01, "H8": -0.02}, "work_function_eV": {"clean": 4.6, "with_it": 4.47}, "d_band_centre_of_the_bonded_atoms_when_clean_eV": -3.3, "largest_move_of_a_slab_atom_Å": 0.19, "wavenumbers_cm-1": "28 53 79 113 136 160 222 257 555 588 886 920 979 1133 1204 1361 1388 1439 1448 2914 2917 2959 2972 2983", "structure_Å": "Al1 0.00 0.00 0.92; C2 -0.36 -0.06 2.89; H3 -0.38 -1.12 3.19; H4 0.54 0.39 3.36; C5 -1.63 0.67 3.32; H6 -2.53 0.24 2.84; H7 -1.78 0.61 4.41; H8 -1.61 1.74 3.05; Al(s) 0.24 0.22 -1.93; Al(s) 1.27 -2.19 -0.70; Al(s) -1.74 1.72 -0.66; Cu(s) 2.23 0.14 -0.24; Al(s) -2.11 -1.64 -0.07; Al(s) 1.03 2.38 -0.05"}, "run_times": ["a search for a fragment's poses with the learned potential PET-MAD (80 atoms): 370 s on 16 vCPUs (AMD EPYC).", "relaxations with a learned potential, and not DFT (80 atoms): 35 s on one shared H100.", "rev-vdW-DF2 relaxation of a slab, 6 runs (72 to 80 atoms): 53 to 598 s each on 16 vCPUs (Intel Xeon).", "rev-vdW-DF2 single point on a slab, with a search for lower electronic states, 3 runs (72 to 80 atoms): 18 to 403 s each on 16 vCPUs (AMD EPYC, Intel Xeon).", "r²SCAN+rVV10 single point on a slab, with a search for lower electronic states, 2 runs (72 to 80 atoms): 322 to 330 s each on 16 vCPUs (Intel Xeon).", "optB88-vdW single point on a slab, with a search for lower electronic states, 2 runs (72 to 80 atoms): 32 to 50 s each on 16 vCPUs (AMD EPYC, Intel Xeon).", "RPBE single point on a slab, with a search for lower electronic states, 2 runs (72 to 80 atoms): 27 to 47 s each on 16 vCPUs (AMD EPYC, Intel Xeon).", "rev-vdW-DF2 force constants of an adsorbate by finite differences in the DFT code, 2 runs (80 atoms): 740 to 1,036 s each on 16 vCPUs (Intel Xeon)."]}